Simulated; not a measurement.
{"formula": "Rb3Ca2US6", "space_group": "C2/m", "property": "relaxed structure and formation energy", "method": {"name": "r²SCAN+rVV10", "program": "dft", "known_error": "On compounds of Pa to Cm in our tests, with or without rVV10, it missed over 50 measured formation enthalpies by 0.07 to 0.08 eV per atom and 147 volumes by 2.2% on average. Its competing phases and elements may have used any of our builds. Put on one zero, their energies agreed within 0.13 meV per atom in nine of ten, but about one magnetic run in fifty ended in another state."}, "notes": ["A learned potential took the relaxation's first steps, and DFT finished it. No distortion of lower symmetry was looked for, except any that an order of spins or orbitals brings, so the crystal may be unstable against one.", "The values with spin–orbit coupling rest on a further run, with no atom moved and the spins started along c. All the others leave it out. With Pa to Cm we haven't tested the coupling's effect on the formation energy against measurement, and it can differ much between functionals and between programs.", "The hull is built from a list of measured and predicted phases of these elements, in the same method. Most of those were relaxed by a learned potential and then loosely by DFT, which in a few left the potential's cell as it was.", "In our tests the cohesive energies of Th to Cm missed by up to 1 eV per atom.", "A label such as Rb1 counts that element's sites, in the structure's order.", "The formation energy is relative to bcc Rb, fcc Ca, α-U and orthorhombic S₈.", "Our list of phases has no other structure of this formula, so none was compared.", "A partly filled 5f shell has several states in r²SCAN, and a calculation can end in one that is up to 0.1 eV per atom above the lowest, with another gap and another ranking of the magnetic orders.", "The moments on uranium are the spins alone, without the orbital moment, which opposes the spin and is usually as large or larger. The real moments on uranium, and their order, may be quite different, or they may vanish.", "Uranium has no stable isotope, so this crystal is radioactive.", "With spin–orbit coupling a gap in r²SCAN+rVV10 is usually too narrow, so it needn't be nearer the real one than the gap without.", "r²SCAN+rVV10 can choose the wrong magnetic order, or give one to a crystal that really has none."], "caution": "Some of these results are doubtful; see the notes after them.", "structure": {"cell": {"a": 7.089, "b": 12.266, "c": 7.928, "beta": 107.26}, "sites": [["Rb", "2a", 0, 0, 0], ["Rb", "4g", 0, 0.3262, 0], ["Ca", "4h", 0, 0.166, 0.5], ["U", "2d", 0, 0.5, 0.5], ["S", "4i", 0.2551, 0, 0.696], ["S", "8j", 0.22, 0.3443, 0.6931]], "relaxed_in": "r²SCAN+rVV10", "before_relaxation": {"source": "a calculated one from the Alexandria database", "space_group": "C2/m", "cell": {"a": 7.17, "b": 12.411, "c": 8.006, "beta": 107.35}, "sites": [["Rb", "2a", 0, 0, 0], ["Rb", "4g", 0, 0.3281, 0], ["Ca", "4h", 0, 0.1663, 0.5], ["U", "2d", 0, 0.5, 0.5], ["S", "4i", 0.2558, 0, 0.6929], ["S", "8j", 0.2187, 0.3452, 0.6915]]}}, "values": {"formation_energy_eV_per_atom": -1.928, "energy_above_hull_meV_per_atom": 0, "cohesive_energy_eV_per_atom": 4.54, "band_gap_eV": 1.48, "gap_is_direct": true, "least_direct_gap_eV": 1.48, "density_g_per_cm3": 3.87, "volume_Å3_per_atom": 27.43, "magnetic_order": "ferromagnetic", "kind_of_order_is_decided_in_this_method": false, "net_moment_μB_per_formula_unit": 1.0, "formation_energy_with_spin_orbit_eV_per_atom": -1.936, "band_gap_with_spin_orbit_eV": 1.25, "dimensions_of_bonding": 3, "is_polar": false, "nearest_neighbours_Å": {"U–S": 2.65, "Ca–S": 2.85, "Rb–S": 3.26}, "neighbours": {"Rb1": "6 S (4 at 3.26 and 2 at 3.42 Å) [RbS₆ octahedron, angles 72 to 108°]", "Rb2": "6 S (2 at 3.26, 2 at 3.30 and 2 at 3.37 Å) [RbS₆ octahedron, angles 71 to 106°]", "Ca": "6 S (4 at 2.85 and 2 at 2.86 Å) [CaS₆ octahedron, angles 80 to 96°]", "U": "6 S at 2.65 Å [US₆ octahedron]", "S1": "1 U at 2.65 Å, 2 Ca at 2.86 Å and 3 Rb (2 at 3.30 and 1 at 3.42 Å)", "S2": "1 U at 2.65 Å, 2 Ca at 2.85 Å and 3 Rb (2 at 3.26 and 1 at 3.37 Å)"}, "lowest_mixture_of_other_formulas": [{"formula": "Rb3US4", "space_group": "P2/c", "share_of_atoms": 0.667, "formation_energy_eV_per_atom": -1.603, "structure_is_from": "Alexandria"}, {"formula": "CaS", "space_group": "Fm-3m", "share_of_atoms": 0.333, "formation_energy_eV_per_atom": -2.485, "structure_is_from": "the Materials Project"}], "energy_above_that_mixture_meV_per_atom": -31}, "notes_on_the_results": {"notes": ["Another state ties with parallel spins, which are shown by convention.", "Through its 6 S, Ca shares edges with 3 Ca and 3 U. Through its 6 S, U shares edges with 6 Ca. That count leaves out Rb.", "The relaxed crystal is itself among the listed phases, one from Alexandria.", "The magnetic order is undecided, since the lowest states are too close to rank with confidence. The spins lie 7.1 Å or more apart and hardly couple, so they would be paramagnetic at all but the lowest temperatures.", "The band gap is direct, at the zone-boundary point k = (0, 0, 0.5). Both edges of the gap belong to the majority spin. The valence bands are as high at Γ, to within 0.01 eV. r²SCAN puts the filled 5f levels of uranium too high and the empty ones too low, so the real gap may be much wider than r²SCAN's. Here k is in the reciprocal axes of the conventional cell."]}, "run_times": {"relaxation_and_ground_state": ["The learned potential PET-OMat, first guess at the structure, which DFT may not use (12 atoms): 8 s on 4 vCPUs (AMD EPYC).", "r²SCAN+rVV10 single point, 7 runs (12 atoms): from 12 s (3×3×3 k-mesh, light settings) to 35 s (24 k-points, spin-polarised, light settings) on 4 vCPUs (Intel Xeon), summing to 2.9 min.", "r²SCAN+rVV10 single point, 8 runs (spin-polarised): from 7 s (24 atoms, 12 k-points, light settings) to 64 s (24 atoms, 90 k-points) on 16 vCPUs, summing to 3.2 min.", "r²SCAN+rVV10 relaxation (12 atoms, 30 k-points, spin-polarised, 6 steps): 94 s on 16 vCPUs (Intel Xeon).", "r²SCAN+rVV10 single point with band energies, 3 runs (12 atoms, spin-polarised): from 8 s (3×3×3 k-mesh, bands at 15 k-points) to 50 s (180 k-points, bands at 77 k-points) on 16 vCPUs (Intel Xeon), summing to 76 s.", "r²SCAN+rVV10+SOC single point with band energies, 2 runs (12 atoms, 3×3×3 k-mesh): 12 s (with a search for the band edges over many further k-points) and 25 s (bands at 15 k-points) on 16 vCPUs.", "Together these used 2.0 vCPU-hours."]}}